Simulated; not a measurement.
{"formula": "Mn2Ru3Ga", "space_group": "Cmmm", "property": "Mössbauer parameters", "of": {"nucleus": "99Ru"}, "method": {"name": "r²SCAN", "program": "dft", "known_error": "In our tests its isomer shifts missed 11 measured ones by 0.06 mm/s on average, of a range of 1.9."}, "notes": ["The parameters are for atoms at rest. Velocities are for the γ ray of 89.4 keV. The coupling is eQVzz, for the excited level's tabulated quadrupole moment Q of +231 mb (Stone, IAEA, INDC(NDS)-0833, 2021). A site's number counts its element's sites in the structure's order.", "The hyperfine field rests on the calculated magnetic order, leaves out its orbital and dipolar parts, which can be as large, and isn't given as a value. In our tests on two oxides, with parallel spins, it was 0.9 and 2.9 times the measured one.", "The isomer shift is against Ru metal, from the density at the nucleus by a straight line that is fitted to the measured shifts of 11 sites. Four of those are complex ions, which we calculated in salts of our own choice. We haven't compared this nucleus's calculated couplings with measured ones.", "The gradients are those of the magnetic state, whose order, uneven filling of the orbitals or slight distortion can give a site a gradient or an asymmetry that the structure's symmetry forbids.", "Where the asymmetry is near 1, the signs and Vzz's axis say little.", "The remaining notes are on the crystal's structure and ground state.", "r²SCAN can give a metal moments that are too large, or that the real one lacks, and can choose the wrong order.", "r²SCAN's large moments on Mn made several metals' volumes over 5% too large in our tests."], "structure": {"cell": {"a": 4.21, "b": 12.629, "c": 3.019}, "sites": [["Mn", "4i", 0, 0.3319, 0], ["Ru", "2c", 0.5, 0, 0.5], ["Ru", "4j", 0, 0.1673, 0.5], ["Ga", "2a", 0, 0, 0]], "relaxed_in": "r²SCAN", "starting_structure": "a calculated one from the Alexandria database"}, "values": {"sites": {"Ru1": {"isomer_shift_mm_per_s": -0.37, "quadrupole_coupling_mm_per_s": -0.21, "Vzz_1e21_V_per_m2": -2.71, "asymmetry": 0.51, "Vzz_axis": "along a", "contact_hyperfine_field_T": null}, "Ru2": {"isomer_shift_mm_per_s": -0.22, "quadrupole_coupling_mm_per_s": 0.18, "Vzz_1e21_V_per_m2": 2.37, "asymmetry": 0.96, "Vzz_axis": "along c", "contact_hyperfine_field_T": null}}, "mean_isomer_shift_mm_per_s": -0.27}, "ground_state": {"method": "r²SCAN", "program": "dft", "energy_above_hull_meV_per_atom": 31, "magnetic_order": "antiferromagnetic"}, "notes_on_the_results": {"notes": ["At Ru1 the calculation gives a contact hyperfine field of size 12.8 T.", "At Ru2 the calculation gives a contact hyperfine field of size 5.1 T.", "By Löwdin's projections, Ru1's d orbitals hold 7.47 electrons, and dxy + dx²−y² − (dxz + dyz)/2 − dz² is −0.07, with z along the axis of Vzz; Ru2's d orbitals hold 7.47 electrons, and dxy + dx²−y² − (dxz + dyz)/2 − dz² is +0.04, with z along the axis of Vzz. These counts move charge from anions to cations, so they compare only between sites with like neighbours, and to about 0.03 electron. A positive imbalance makes Vzz more positive, but uneven p orbitals, which aren't counted, often outweigh it."]}, "run_times": {"this_property": ["r²SCAN single point with electric field gradients, 2 runs (12 atoms, spin-polarised): 23 s (540 k-points) and 39 s (1,152 k-points) on 16 vCPUs (AMD EPYC).", "r²SCAN single point (12 atoms, 540 k-points, spin-polarised): 32 s on 16 vCPUs (AMD EPYC).", "Together these used 25 vCPU-minutes."]}}